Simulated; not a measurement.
{"subject": "Diffusion of one Co adatom at a B step (with a triangular microfacet) of Os(0001)", "series": ["Adatoms at a B step (with a triangular microfacet) of Os(0001), in which the adatom changes", "Co adatoms at a B step (with a triangular microfacet) of metals' close-packed faces, in which the substrate's metal changes"], "substrate": "The cell has Os₁₀₈ and one adatom, in 8.19 × 19.40 Å at 90°, and is 24.8 Å high. It was cut from the hcp crystal (a = 2.731 Å in r²SCAN+rVV10, and r²SCAN+rVV10's c/a of 1.578), with close-packed rows along x, and its lowest 54 atoms are held. The slab is the vicinal (1 0 -1 8) face, whose straight steps have no kinks and lie only four or five rows apart. The clean slab was relaxed in each semilocal method, also from one random shake, which found nothing lower by over 0.02 eV. No other reconstruction was tried, whatever the real face does.", "method": {"r²SCAN+rVV10": "Plane-wave PAW in the DFT code, with a cutoff of 570 eV (the middle of a smooth one), 4 × 2 k-points shifted off Γ, Gaussian smearing of 0.15 eV extrapolated to zero, and a dipole correction. Spin is collinear, with a free moment. Each site and saddle is converged to 0.03 eV/Å on DFT's own forces, and each saddle's DFT curvature along its path is negative or nearly zero, unless a doubt says otherwise. Forces had an SCF tolerance of 1e-6 eV an atom, which is looser than the default. Each energy had the default, and the program's search for lower electronic states.", "PBEsol": "Converged in the same way at its own lattice constant (-0.1%), with a cutoff of 420 eV. Its points began at r²SCAN+rVV10's, and it had no search of its own for other sites or paths.", "RPBE": "Converged in the same way at its own lattice constant (+1.2%), with a cutoff of 420 eV. Its points began at r²SCAN+rVV10's, and it had no search of its own for other sites or paths.", "search": "The learned potential PET-OMat-S v1.0.0, corrected to this case's 73 r²SCAN+rVV10 points, proposed the structures. From 19 unlike places it found 10 sites and traced 7 paths between sites, and 3 exchanges with one surface atom, of which DFT followed the lowest if it came within about 0.6 eV of the hops. Every energy here is DFT's, but which sites a saddle joins, and the stability of each point in other directions, rest on that corrected potential. An exchange that DFT didn't follow can still end far below the adatom's lowest site.", "left_out": "The energies have no zero-point or thermal part, and no spin–orbit coupling. The cell is neutral, and the surface has no defects but those named."}, "known_errors": ["Against 5 measured barriers along steps, r²SCAN+rVV10's median error is 35% (0.27 eV), and against 10 measured Ehrlich–Schwoebel barriers it is 0.15 eV (120% of their mean size), with 0.68 eV the worst. PBEsol's are 39% and 136%, and RPBE's 30% and 98%. Always guessing the median measured value would err by 18% and 0.05 eV (44%), so both miss our marks. It was noticed afterwards that one measured descent probably counts from a trap at the step's brink. Counted so, r²SCAN+rVV10's median error falls to 0.10 eV (85%), which still misses. Real steps have kinks, at which descent can be easier. On flat faces, mostly of metals, r²SCAN+rVV10's barriers have a median error of 26% against 87 measurements, which misses our mark of 20%.", "Against 26 measured adsorption energies of metal atoms, nearly all on metals, r²SCAN+rVV10's median error is 26% (0.53 eV; always guessing the measured median gives 15%), and it binds too strongly in 21. That misses our mark of 10%.", "A harder search from other starts, begun on another potential, was made for 7 random cases of this sort (1 slower one had not ended, and may do worse). It changed none of 27 barriers by over 0.03 eV, and 1 more had a value in only one of the searches. Rearranged structures are only met by chance, and it met one over 0.1 eV below the usual search's lowest in none of those cases.", "In 4 random cases at steps, one more layer with a finer k-mesh and more vacuum changed barriers by a mean of 0.02 eV (4% of their mean size) and at most 0.05 eV, and adsorption energies by a mean of 0.01 eV (1% or less of their mean size) and at most 0.01 eV. It changed one case's Ehrlich–Schwoebel barriers by more, from +0.09 to -0.06 eV by a hop, and from -0.07 to -0.16 by exchange. Wider terraces weren't tried. "], "meanings": "An adsorption energy is from the clean slab and the free atom, and is negative where the atom binds. The terrace's hop runs along the step, between the first and second rows behind the edge's own. A barrier for descending counts from the lowest site at the brink, or from the terrace's if the brink has none. An Ehrlich–Schwoebel barrier is the descent's saddle less that of the terrace's hop. In an exchange the adatom takes the place of an atom of the edge, and pushes it out to the step's foot. Exchange on the terrace and along the foot isn't covered, though on some (100) faces it is the terrace's easier move.", "energies_eV": {"barrier for hopping on the terrace": {"r²SCAN+rVV10": 0.246, "PBEsol": 0.402, "RPBE": 0.306}, "barrier for hopping along the step's foot": {"r²SCAN+rVV10": 0.549, "PBEsol": 0.559, "RPBE": 0.483}, "energy at the step's foot, from the terrace": {"r²SCAN+rVV10": -0.64}, "adsorption energy at the step's foot": {"r²SCAN+rVV10": -4.85, "PBEsol": -5.482, "RPBE": -4.122}}, "not_found": ["r²SCAN+rVV10 has no barrier for descending by a hop, as it didn't converge on a saddle at the top of the path."], "agreement_between_methods": ["The barrier for hopping along the step's foot spans 0.076 eV among these 3 methods, or 14% of their mean size.", "The adsorption energy at the step's foot spans 1.360 eV among these 3 methods, or 28% of their mean size.", "They agree on the sign of each energy that more than one of them gives."], "rates_per_second": {"about": "At 25, 100, 250 and 400 °C, for crossing one copy of that saddle from the site that its barrier counts from, by transition-state theory with no tunnelling or recrossing. Every method takes r²SCAN+rVV10's prefactors, which treat the adatom alone, on a held slab, as a quantum harmonic oscillator. The prefactors haven't been checked against measurements, and an error of 0.1 eV in a barrier changes a rate 49-fold at 25 °C and 5.6-fold at 400 °C.", "hopping on the terrace": {"prefactor": "3.1e12, 3.1e12, 3.1e12, 3.1e12 (from vibrations of 3.5, 3.5 and 6.3 THz at the site, and 4.0 and 6.2 THz across the saddle)", "r²SCAN+rVV10": "2.1e8, 1.5e9, 1.3e10, 4.4e10", "PBEsol": "4.9e5, 1.1e7, 4.1e8, 3.0e9", "RPBE": "2.1e7, 2.3e8, 3.5e9, 1.6e10", "fastest_over_slowest": "4.3e2, 1.3e2, 32, 15"}, "hopping along the step's foot": {"prefactor": "2.3e12, 2.3e12, 2.3e12, 2.3e12 (from vibrations of 2.6, 4.4 and 6.5 THz at the site, and 5.4 and 6.1 THz across the saddle)", "r²SCAN+rVV10": "1.2e3, 8.8e4, 1.2e7, 1.8e8", "PBEsol": "8.2e2, 6.5e4, 9.5e6, 1.5e8", "RPBE": "1.6e4, 6.9e5, 5.1e7, 5.6e8", "fastest_over_slowest": "19, 11, 5.4, 3.7"}}, "sites_and_saddles_in_r²SCAN+rVV10": {"terrace site": {"nearest_neighbours_A": "2 Os at 2.45, 1 Os at 2.46", "distance_beyond_the_edge's_row_A": -3.81, "height_over_the_edge's_row_A": 1.87, "most_displaced_atom_of_the_slab": "Os, by 0.07 Å", "adatom's_Bader_charge_e": 0.29, "adatom's_Hirshfeld_moment_muB": 2.11, "cell's_moment_muB": 2.16, "change_in_the_work_function_eV": -0.32, "atoms_around_the_adatom_A": "Co 0.00 0.00 0.00; Os -1.42 -0.41 -1.95; Os 1.42 -0.41 -1.95; Os 0.00 2.01 -1.42; Os 0.00 -2.66 -2.49; Os -2.74 1.96 -1.46; Os 2.74 1.96 -1.46; Os 0.00 0.88 -3.82"}, "saddle on the terrace": {"energy_over_the_terrace_site_eV": 0.246, "nearest_neighbours_A": "1 Os at 2.40, 1 Os at 2.41", "distance_beyond_the_edge's_row_A": -3.33, "height_over_the_edge's_row_A": 1.95, "most_displaced_atom_of_the_slab": "Os, by 0.06 Å", "adatom's_Bader_charge_e": 0.31, "adatom's_Hirshfeld_moment_muB": 2.12, "cell's_moment_muB": 2.15, "change_in_the_work_function_eV": -0.37, "adatom's_rough_share_of_the_motion_along_the_path": 0.99, "atoms_around_the_adatom_A": "Co 0.00 0.00 0.00; Os 0.59 -0.86 -2.16; Os -0.84 1.56 -1.63; Os 1.91 1.51 -1.61; Os -2.18 -0.82 -2.14; Os 0.55 3.70 -1.16; Os 3.29 -0.82 -2.16; Os -0.82 0.43 -4.01; Os -0.82 -3.11 -2.68"}, "site at the brink": {"energy_over_the_terrace_site_eV": 0.082, "nearest_neighbours_A": "1 Os at 2.46, 2 Os at 2.47", "distance_beyond_the_edge's_row_A": -1.48, "height_over_the_edge's_row_A": 1.92, "most_displaced_atom_of_the_slab": "Os, by 0.05 Å", "adatom's_Bader_charge_e": 0.28, "adatom's_Hirshfeld_moment_muB": 2.09, "cell's_moment_muB": 2.1, "change_in_the_work_function_eV": -0.35, "atoms_around_the_adatom_A": "Co 0.00 0.00 0.00; Os 0.00 1.90 -1.56; Os -1.40 -0.34 -2.01; Os 1.40 -0.34 -2.01; Os 2.74 1.88 -1.53; Os -2.74 1.88 -1.53; Os 0.00 -2.64 -2.54; Os 0.00 0.91 -3.87"}, "site at the step's foot": {"energy_over_the_terrace_site_eV": -0.64, "nearest_neighbours_A": "1 Os at 2.43, 2 Os at 2.62, 2 Os at 2.69", "distance_beyond_the_edge's_row_A": 2.35, "height_over_the_edge's_row_A": -0.09, "most_displaced_atom_of_the_slab": "Os, by 0.09 Å", "adatom's_Bader_charge_e": 0.32, "adatom's_Hirshfeld_moment_muB": 2.09, "cell's_moment_muB": 1.93, "change_in_the_work_function_eV": -0.08, "atoms_around_the_adatom_A": "Co 0.00 0.00 0.00; Os 0.00 -0.93 -2.25; Os -1.38 1.38 -1.75; Os 1.38 1.38 -1.75; Os -1.36 -2.28 -0.42; Os 1.37 -2.28 -0.42; Os -2.74 -0.90 -2.18; Os 2.74 -0.90 -2.18; Os 0.00 3.72 -1.26; Os 0.00 1.10 -3.98"}, "saddle along the step's foot": {"energy_over_the_terrace_site_eV": -0.091, "nearest_neighbours_A": "2 Os at 2.40, 2 Os at 2.79", "distance_beyond_the_edge's_row_A": 2.34, "height_over_the_edge's_row_A": 0.03, "most_displaced_atom_of_the_slab": "Os, by 0.07 Å", "adatom's_Bader_charge_e": 0.37, "adatom's_Hirshfeld_moment_muB": 2.18, "cell's_moment_muB": 2.04, "change_in_the_work_function_eV": -0.1, "adatom's_rough_share_of_the_motion_along_the_path": 0.97, "atoms_around_the_adatom_A": "Co 0.00 0.00 0.00; Os 0.00 -2.34 -0.52; Os 0.00 1.46 -1.91; Os -1.37 -0.87 -2.27; Os 1.37 -0.87 -2.27; Os -2.73 -2.29 -0.53; Os 2.73 -2.29 -0.53; Os -2.73 1.41 -1.88; Os 2.73 1.41 -1.88"}}, "clean_surface": {"work_function_eV": {"r²SCAN+rVV10": 5.12, "PBEsol": 5.12, "RPBE": 4.86}}, "free_atom": {"moment_muB": {"r²SCAN+rVV10": 3.0, "PBEsol": 3.0, "RPBE": 3.0}}, "run_times": ["r²SCAN+rVV10 relaxation of a bulk metal in the DFT code (2 atoms): 18 s on 8 vCPUs (AMD EPYC).", "r²SCAN+rVV10 relaxation of a clean slab (108 atoms): 79 s on one H100.", "search for sites and paths on the learned potential PET-OMat-S v1.0.0 (109 atoms): 338 s on 8 vCPUs (AMD EPYC).", "r²SCAN+rVV10 single points that steer the search in the DFT code, 11 runs (109 atoms): 27 to 61 s each on one H100.", "search for sites and paths on the learned potential PET-OMat-S v1.0.0, corrected to the DFT points so far, 7 runs (109 atoms): 146 to 585 s each on 8 vCPUs (AMD EPYC, Intel Xeon).", "r²SCAN+rVV10 points that settle a minimum, and its search for lower states, in the DFT code, 3 runs (109 atoms): 84 to 125 s each on one H100.", "r²SCAN+rVV10 points that settle a saddle, and its search for lower states, in the DFT code, 8 runs (109 atoms): 134 to 762 s each on one H100.", "r²SCAN+rVV10 single point of a clean slab, with the search for lower states, in the DFT code (108 atoms): 69 s on one H100.", "r²SCAN+rVV10 states of a free atom in the DFT code (1 atoms): 275 s on 8 vCPUs (AMD EPYC).", "r²SCAN+rVV10 single points for the adatom's vibrations in the DFT code, 4 runs (109 atoms): 91 to 113 s each on one H100.", "PBEsol relaxation of a bulk metal in the DFT code (2 atoms): 9 s on 8 vCPUs (AMD EPYC).", "PBEsol relaxation of a clean slab, 2 runs (108 atoms): 11 to 28 s each on one H100.", "PBEsol single point of a clean slab, with the search for lower states, in the DFT code (108 atoms): 27 s on one H100.", "PBEsol states of a free atom in the DFT code (1 atoms): 26 s on 8 vCPUs (AMD EPYC).", "PBEsol points that settle a minimum, and its search for lower states, in the DFT code, 2 runs (109 atoms): 39 to 50 s each on one H100.", "PBEsol points that settle a saddle, and its search for lower states, in the DFT code, 2 runs (109 atoms): 56 to 64 s each on one H100.", "RPBE relaxation of a bulk metal in the DFT code (2 atoms): 9 s on 8 vCPUs (AMD EPYC).", "RPBE relaxation of a clean slab, 2 runs (108 atoms): 10 to 28 s each on one H100.", "RPBE single point of a clean slab, with the search for lower states, in the DFT code (108 atoms): 32 s on one H100.", "RPBE states of a free atom in the DFT code (1 atoms): 30 s on 8 vCPUs (AMD EPYC).", "RPBE points that settle a minimum, and its search for lower states, in the DFT code, 2 runs (109 atoms): 41 to 53 s each on one H100.", "RPBE points that settle a saddle, and its search for lower states, in the DFT code, 2 runs (109 atoms): 59 to 61 s each on one H100."]}